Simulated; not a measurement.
{"material": "amorphous Zr₅₄Hf₂₇Ti₁₉ oxide", "nominal_atomic_percent": {"Hf": 9.0, "O": 66.67, "Ti": 6.33, "Zr": 18.0}, "how_its_cells_were_made": "The learned potential PET-MAD-S 1.6 cooled 6 melts of about 100 atoms (starting temperature 4200 to 4500 K) at 92 to 98 K/ps, with its pressure corrected to DFT's, to 45% of their starting temperature, and then to 300 K in a few ps. VASP, in r²SCAN+rVV10 without spin, then relaxed each glass's atoms and volume at 0 K. Springs kept the hot anions from pairing. So fast a quench leaves more disorder than a real glass has, and the composition may really crystallise or unmix.", "cell": "Number 1 of 6. One cell's values scatter about the glass's.", "atoms_in_the_cell": {"Hf": 9, "O": 66, "Ti": 6, "Zr": 18}, "structure": {"method": "A learned potential's quench, last relaxed in r²SCAN+rVV10 by our DFT code.", "cubic_cell_side_angstrom": 10.65, "positions_angstrom": {"Hf": [[5.14, 8.85, 5.63], [8.94, 8.66, 0.53], [6.44, 9.12, 8.93], [6.17, 8.94, 2.52], [1.97, 9.17, 1.32], [3.94, 6.11, 3.08], [5.52, 6.73, 10.64], [5.95, 3.56, 5.06], [8.35, 8.23, 4.76]], "O": [[1.79, 9.14, 10.05], [3.58, 6.98, 9.93], [3.64, 5.35, 6.89], [6.73, 7.53, 5.99], [0.75, 4.91, 1.16], [10.47, 2.7, 6.36], [6.14, 4.83, 6.65], [9.85, 9.7, 4.69], [2.62, 0.76, 5.22], [10.64, 9.25, 1.47], [4.17, 7.19, 4.75], [0.31, 0.87, 9.25], [9.25, 6.53, 0.95], [2.79, 4.27, 9.63], [6.7, 5.46, 1.1], [5.17, 0.16, 6.48], [2.05, 7.21, 1.86], [2.84, 2.67, 2.63], [1.74, 2.53, 0.5], [5.03, 4.73, 3.78], [9.15, 7.38, 6.46], [7.6, 1.98, 0.69], [6.43, 3.03, 8.68], [10.07, 4.37, 3.27], [0.08, 3.5, 9.15], [7.5, 2.28, 5.77], [9.26, 5.63, 8.54], [5.27, 4.95, 9.72], [4.57, 9.33, 10.09], [0.2, 1.85, 3.86], [0.75, 6.38, 9.74], [6.73, 7.03, 8.91], [7.46, 3.77, 3.53], [9.44, 8.35, 9.18], [8.72, 3.99, 0.04], [10.25, 1.58, 1.4], [0.69, 5.52, 6.73], [8.79, 4.62, 6.13], [6.86, 8.42, 0.37], [2.86, 0.31, 8.16], [9.45, 6.88, 3.64], [5.31, 2.86, 1.27], [5.83, 0.14, 1.63], [5.23, 1.86, 3.89], [3.89, 1.96, 10.01], [8.81, 10.47, 10.28], [7.65, 9.97, 7.54], [2.79, 2.76, 7.48], [3.26, 0.13, 1.33], [1.53, 10.24, 3.21], [2.18, 5.42, 4.01], [7.05, 7.14, 3.29], [4.98, 8.56, 7.72], [1.99, 7.36, 7.76], [2.99, 8.91, 6.18], [0.35, 9.37, 7.16], [1.15, 7.71, 4.62], [8.28, 9.44, 2.36], [4.85, 7.5, 1.82], [4.44, 9.61, 3.65], [6.08, 0.48, 9.33], [6.76, 9.48, 4.43], [8.42, 1.31, 3.51], [5.0, 2.55, 6.61], [3.53, 5.05, 1.29], [8.66, 1.57, 8.31]], "Ti": [[3.49, 3.21, 0.89], [10.05, 5.27, 10.41], [10.23, 4.21, 7.3], [2.36, 5.8, 10.54], [4.78, 0.41, 0.03], [3.6, 1.17, 6.7]], "Zr": [[6.66, 3.68, 10.56], [3.54, 0.73, 3.33], [4.46, 4.05, 8.03], [1.28, 9.6, 5.26], [0.63, 6.27, 3.07], [0.79, 2.98, 2.3], [8.08, 5.6, 2.62], [1.86, 2.14, 9.15], [6.79, 1.39, 7.46], [7.56, 6.12, 7.2], [6.78, 1.76, 2.52], [2.53, 6.6, 5.92], [9.38, 1.97, 10.21], [10.63, 7.25, 7.88], [3.05, 8.9, 8.51], [9.97, 0.08, 2.9], [9.23, 2.92, 4.76], [9.59, 10.28, 8.33]]}}, "density": {"method": "The volume that VASP's r²SCAN+rVV10 gave after the learned potential's quench.", "known_error": "It was 4% from the measured density (root mean square) in 45 oxide glasses and dense films.", "g_per_cm3": 6.31}, "thermal_conductivity": {"method": "Calculated by the harmonic theory of Allen and Feldman, in r²SCAN+rVV10 without spin, by our plane-wave PAW DFT code. That relaxed the cell's atoms again at its volume, to 0.003 eV/Å, and found its force constants by perturbation theory, at 500 eV and Γ. They were interpolated to 4×4×4 wavevectors, with the long-ranged forces of the Born charges. A mode's diffusivity sums its couplings to the others by the heat flux, and we gave that sum's delta function a Gaussian's standard deviation of 1.2 meV, which is four spacings of the lower half of the modes. The modes have Bose–Einstein statistics, and the structure is frozen at every temperature. Anharmonicity, the long free paths of sound waves, any electrons' heat and a film's interfaces are left out.", "known_error": "It usually reads low, and it failed its check on films. For about 55 bulk oxide glasses at room temperature, it gave a median 0.8 of the measured value, and 0.65 to 1.1 for eight in ten. About a quarter of those were measured as diffusivities, which we multiplied by our own heat capacities. For 19 oxide and nitride films the median was 0.8 too, but that range was 0.5 to 1.6, and it predicted the changes between one laboratory's films no better than assuming none. In–Zn and In–Ga–Zn oxides read 0.45 to 0.75, and no oxide of Hf or Zr could be checked. Other temperatures are nearly unchecked, and the cold values can be much lower still, as Si₃N₄'s was at 100 K.", "at_300_k_w_per_m_k": 0.959, "along_x_y_and_z_at_300_k_w_per_m_k": [0.994, 0.949, 0.935], "by_temperature_w_per_m_k": {"100 K": 0.443, "150 K": 0.639, "200 K": 0.783, "250 K": 0.886, "300 K": 0.959, "400 K": 1.05, "500 K": 1.1, "600 K": 1.13}}, "dielectric_response": {"method": "Perturbation theory in r²SCAN+rVV10 by our DFT code, on a shifted 2×2×2 mesh, with the ions' part from the harmonic modes at Γ. One soft mode can dominate that part in a cell.", "known_error": "These weren't themselves checked against measurements. In 356 oxide cells both constants were a median 2% above those of a method in VASP, whose static constant erred by about 25% against measured oxides. That one was 1.6 to 1.8 times too high for five of nine films with much La or Zr, and only 0.4 to 0.6 of the four highest measured constants, those of Nb₂O₅, SrTa₂O₆, LaLuO₃ and a bismuth borate.", "electronic_dielectric_constant": 4.76, "static_dielectric_constant": 21.8, "mean_born_charges_e": {"Hf": 5.21, "O": -2.57, "Ti": 4.71, "Zr": 5.25}}, "run_times": ["r²SCAN+rVV10 relaxation, perturbation theory with a field and Allen–Feldman sums in our DFT code (99 atoms): 605 s on 16 vCPUs (AMD EPYC)."]}